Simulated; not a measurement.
{"material": "amorphous Zn₁O₀.₈₆N₀.₁ on Si", "family": "amorphous insulators on silicon, germanium and other cubic channels", "design": {"channel": "Si", "host": "Zn", "guest": null, "share": 0.5, "nitrogen": 0.1}, "what": "one periodic stack of amorphous Zn₁O₀.₈₆N₀.₁ and Si(001), with two interfaces", "formula": "Zn82N10O83Si88", "method": "A stack is periodic, with two abrupt interfaces on Si(001), and has no native oxide, interlayer, hydrogen or fixed charge. The insulator has just enough extra anions to take the electrons of the faces' cut bonds. The insulator was melted and quenched between the faces by the learned potential PET-MAD, with every mass set to 25 u, under restraints that keep the channel whole, its back bonds free of anions, the anions apart and the film unpolarised. Then r²SCAN relaxed it for up to about eight steps at one k-point, with the channel's inner planes held, and lined up the two sides by the potentials at their atoms. The insulator's edges are medians over 6 cells of the glass alone, which PET-MAD quenched and r²SCAN relaxed. They are from PBE0 with 1/ε∞ of exact exchange, in one snapshot of PET-MAD's zero-point and 300 K vibrations. The channel's edges are HSE06's at r²SCAN's lattice, with the valence edge raised as spin–orbit coupling raises r²SCAN's. The code is our DFT code, but for the channel's lattice and spin–orbit shift and the glass's ε∞, which are VASP's.", "check_against_measurements": {"summary": "This method failed its check, against internal photoemission from one group on 12 channels and photoemission from seven groups on silicon. Between channels, a change in the insulator's conduction edge over the channel's valence edge was 0.68 eV off (root mean square), where 0.5 was allowed and predicting no change gives 0.70. A change of insulator was 0.69 eV off for electrons, against 0.64, and 0.87 for holes, against 0.92. Without silica, both were about twice as far off as predicting no change. Against internal photoemission, the conduction edges of insulators other than silica lay 0.5 eV too low on silicon, on average, and 0.5 eV too high on germanium. Barriers for holes were 0.7 eV too high on average, and Al₂O₃'s and HfO₂'s on silicon 0.9 to 2.3 eV too high. Nine of the alloy channels weren't compared, SiGe among them. The channel's gap, which the barrier for electrons subtracts, is unchecked, as are the density, the permittivity and the bonds.", "properties": {}}, "caveats": ["The potential feels no long-range field, and it sets where the ions near the interface end up, and so the interface's dipole. Melting eight pairs again in r²SCAN moved their mean barriers by up to 0.7 eV, and the standard errors leave that out.", "A stack has a gap if r²SCAN gives it over 0.3 eV at its one k-point. The others are averaged in, and the mean is unsound if they are the majority.", "By our own rule, a cell is partly crystallised if its cations' strongest Bragg peak is over half a perfect crystal's. Glassy ones have 0.15 to 0.4 of it, and some lie between.", "The hybrid's gaps of these glasses can miss those of real films by about 2 eV either way. Silica's is 9.9 eV against a measured 8.9 (Afanas'ev and Stesmans, 2000)."], "this_stack": {"electron_barrier_ev": null, "hole_barrier_ev": null, "r2scan_gap_at_one_k_point_ev": 0.163}, "mean_of_all_stacks": {"electron_barrier_ev": null, "hole_barrier_ev": null, "percent_with_a_gap": 10.0}, "partly_crystallised": false, "strongest_bragg_peak_of_the_cations": 0.201, "mean_atom_of_the_channel_faces": {"bonds_to_insulator_anions": 2.125, "bonds_to_insulator_cations": 0.062, "bonds_along_the_face": 0.0, "share_with_under_four_bonds": 0.0}, "largest_force_left_ev_angstrom": 0.028, "quench_ps": 15.3, "structure_from_learned_potential": {"lattice_angstrom": [[10.88, 0.0, 0.0], [0.0, 10.88, 0.0], [0.0, 0.0, 34.495]], "sites_fractional": [["Si", 0.0122, 0.0184, 0.3902], ["Si", 0.2233, 0.2212, 0.3957], ["Si", 0.9599, 0.4626, 0.4123], ["Si", 0.2653, 0.7785, 0.3928], ["Si", 0.4739, 0.9793, 0.396], ["Si", 0.7347, 0.2798, 0.4172], ["Si", 0.5132, 0.5284, 0.3931], ["Si", 0.7241, 0.733, 0.3909], ["Si", 0.1105, 0.3766, 0.3607], ["Si", 0.3642, 0.1176, 0.3551], ["Si", 0.1232, 0.8779, 0.3525], ["Si", 0.3672, 0.628, 0.3544], ["Si", 0.6222, 0.3636, 0.3593], ["Si", 0.8656, 0.1313, 0.3547], ["Si", 0.6181, 0.879, 0.3544], ["Si", 0.8759, 0.6148, 0.3578], ["Si", 0.9971, 0.2511, 0.3166], ["Si", 0.2486, 0.9976, 0.3133], ["Si", 0.9945, 0.7444, 0.3166], ["Si", 0.2414, 0.4952, 0.3177], ["Si", 0.4955, 0.2466, 0.3175], ["Si", 0.749, 0.001, 0.3157], ["Si", 0.497, 0.75, 0.3149], ["Si", 0.7471, 0.4941, 0.3176], ["Si", 0.125, 0.125, 0.276], ["Si", 0.375, 0.375, 0.276], ["Si", 0.125, 0.625, 0.276], ["Si", 0.375, 0.875, 0.276], ["Si", 0.625, 0.125, 0.276], ["Si", 0.875, 0.375, 0.276], ["Si", 0.625, 0.625, 0.276], ["Si", 0.875, 0.875, 0.276], ["Si", 0.0, 0.0, 0.2365], ["Si", 0.25, 0.25, 0.2365], ["Si", 0.0, 0.5, 0.2365], ["Si", 0.25, 0.75, 0.2365], ["Si", 0.5, 0.0, 0.2365], ["Si", 0.75, 0.25, 0.2365], ["Si", 0.5, 0.5, 0.2365], ["Si", 0.75, 0.75, 0.2365], ["Si", 0.125, 0.375, 0.1971], ["Si", 0.375, 0.125, 0.1971], ["Si", 0.125, 0.875, 0.1971], ["Si", 0.375, 0.625, 0.1971], ["Si", 0.625, 0.375, 0.1971], ["Si", 0.875, 0.125, 0.1971], ["Si", 0.625, 0.875, 0.1971], ["Si", 0.875, 0.625, 0.1971], ["Si", 0.0, 0.25, 0.1577], ["Si", 0.25, 0.0, 0.1577], ["Si", 0.0, 0.75, 0.1577], ["Si", 0.25, 0.5, 0.1577], ["Si", 0.5, 0.25, 0.1577], ["Si", 0.75, 0.0, 0.1577], ["Si", 0.5, 0.75, 0.1577], ["Si", 0.75, 0.5, 0.1577], ["Si", 0.125, 0.125, 0.1183], ["Si", 0.375, 0.375, 0.1183], ["Si", 0.125, 0.625, 0.1183], ["Si", 0.375, 0.875, 0.1183], ["Si", 0.625, 0.125, 0.1183], ["Si", 0.875, 0.375, 0.1183], ["Si", 0.625, 0.625, 0.1183], ["Si", 0.875, 0.875, 0.1183], ["Si", 0.0019, 0.0007, 0.0771], ["Si", 0.2506, 0.2486, 0.076], ["Si", 0.0078, 0.4924, 0.08], ["Si", 0.2547, 0.7491, 0.0773], ["Si", 0.4979, 0.0042, 0.079], ["Si", 0.746, 0.2546, 0.0784], ["Si", 0.4988, 0.5021, 0.0765], ["Si", 0.7499, 0.7517, 0.0793], ["Si", 0.1236, 0.371, 0.0351], ["Si", 0.3793, 0.1259, 0.036], ["Si", 0.1373, 0.8819, 0.0378], ["Si", 0.3809, 0.6275, 0.0343], ["Si", 0.6277, 0.3829, 0.0362], ["Si", 0.8708, 0.1291, 0.0395], ["Si", 0.625, 0.8806, 0.0408], ["Si", 0.8867, 0.6261, 0.045], ["Si", 0.9677, 0.2666, 0.9963], ["Si", 0.2867, 0.9753, 0.9937], ["Si", 0.0212, 0.7354, 0.0043], ["Si", 0.2228, 0.5255, 0.9968], ["Si", 0.5208, 0.2394, 0.9956], ["Si", 0.7235, 0.0273, 0.0009], ["Si", 0.4975, 0.7789, 0.9963], ["Si", 0.786, 0.4949, 0.0025], ["Zn", 0.079, 0.7968, 0.6123], ["Zn", 0.8069, 0.4316, 0.5232], ["O", 0.5152, 0.2396, 0.8593], ["O", 0.4734, 0.1828, 0.5097], ["Zn", 0.2583, 0.59, 0.9052], ["O", 0.4886, 0.2668, 0.6787], ["O", 0.0971, 0.6654, 0.8841], ["Zn", 0.8819, 0.6722, 0.7709], ["Zn", 0.5219, 0.4215, 0.6466], ["Zn", 0.0605, 0.9883, 0.8503], ["Zn", 0.3384, 0.1699, 0.6916], ["O", 0.7311, 0.9945, 0.8481], ["O", 0.8746, 0.3822, 0.9869], ["O", 0.9463, 0.4021, 0.6089], ["Zn", 0.8824, 0.9741, 0.619], ["O", 0.4996, 0.4658, 0.5252], ["Zn", 0.3542, 0.8645, 0.8109], ["Zn", 0.6983, 0.5681, 0.8328], ["O", 0.7839, 0.2789, 0.8174], ["O", 0.9473, 0.7874, 0.9672], ["Zn", 0.993, 0.9304, 0.5287], ["O", 0.9992, 0.9863, 0.9029], ["O", 0.2308, 0.5202, 0.4878], ["Zn", 0.3101, 0.885, 0.6586], ["Zn", 0.8114, 0.6727, 0.4698], ["O", 0.8205, 0.4043, 0.4165], ["Zn", 0.9972, 0.8028, 0.9134], ["Zn", 0.1745, 0.4239, 0.7648], ["O", 0.8859, 0.9092, 0.6717], ["Zn", 0.8102, 0.3358, 0.8721], ["Zn", 0.06, 0.2323, 0.7066], ["Zn", 0.5766, 0.8984, 0.8355], ["Zn", 0.9501, 0.2497, 0.6367], ["N", 0.6256, 0.7638, 0.5646], ["Zn", 0.8714, 0.3731, 0.7781], ["Zn", 0.2649, 0.5728, 0.6286], ["Zn", 0.3442, 0.1147, 0.5412], ["O", 0.5977, 0.0271, 0.615], ["N", 0.7421, 0.2864, 0.5466], ["O", 0.0281, 0.3663, 0.446], ["Zn", 0.9812, 0.6879, 0.5443], ["O", 0.7099, 0.997, 0.4978], ["Zn", 0.148, 0.7615, 0.8398], ["O", 0.8884, 0.585, 0.6822], ["Zn", 0.4672, 0.2099, 0.4517], ["Zn", 0.5883, 0.7624, 0.7672], ["O", 0.7393, 0.2049, 0.9045], ["O", 0.6705, 0.745, 0.8229], ["O", 0.7309, 0.6922, 0.7406], ["Zn", 0.9874, 0.5525, 0.856], ["Zn", 0.5959, 0.9629, 0.6686], ["O", 0.009, 0.7583, 0.7404], ["O", 0.715, 0.5588, 0.4972], ["Zn", 0.3843, 0.2485, 0.7724], ["O", 0.8304, 0.7407, 0.8983], ["Zn", 0.1613, 0.0988, 0.624], ["O", 0.6691, 0.0751, 0.7055], ["O", 0.9876, 0.195, 0.9553], ["O", 0.485, 0.9686, 0.882], ["O", 0.5522, 0.2016, 0.7688], ["Zn", 0.3459, 0.3183, 0.849], ["Zn", 0.9866, 0.1946, 0.457], ["Zn", 0.3293, 0.0571, 0.8783], ["O", 0.3801, 0.8129, 0.6111], ["Zn", 0.0587, 0.4956, 0.4836], ["Zn", 0.796, 0.7508, 0.6903], ["Zn", 0.622, 0.2494, 0.7177], ["O", 0.8141, 0.1655, 0.4375], ["N", 0.309, 0.257, 0.4342], ["O", 0.4508, 0.5137, 0.437], ["O", 0.1951, 0.5599, 0.7273], ["O", 0.2337, 0.9312, 0.8458], ["Zn", 0.5619, 0.632, 0.5358], ["Zn", 0.0708, 0.9112, 0.6959], ["O", 0.9355, 0.7825, 0.4978], ["O", 0.8778, 0.5469, 0.8091], ["Zn", 0.4011, 0.5404, 0.7945], ["N", 0.2366, 0.2083, 0.8878], ["Zn", 0.1188, 0.1172, 0.9254], ["Zn", 0.6178, 0.0981, 0.8794], ["Zn", 0.8323, 0.1076, 0.8154], ["Zn", 0.194, 0.7295, 0.7535], ["Zn", 0.3095, 0.3112, 0.5928], ["O", 0.7603, 0.5871, 0.9671], ["O", 0.2364, 0.0477, 0.957], ["Zn", 0.7592, 0.3499, 0.5971], ["O", 0.6993, 0.4127, 0.6425], ["Zn", 0.5013, 0.7059, 0.6403], ["O", 0.962, 0.9405, 0.4284], ["N", 0.3872, 0.87, 0.9766], ["O", 0.5775, 0.4803, 0.8018], ["O", 0.2718, 0.7032, 0.8027], ["N", 0.2211, 0.1728, 0.5744], ["O", 0.9806, 0.8413, 0.8221], ["Zn", 0.6324, 0.5276, 0.7489], ["O", 0.6516, 0.7869, 0.6551], ["O", 0.8912, 0.2449, 0.6871], ["Zn", 0.4461, 0.8393, 0.9226], ["O", 0.2425, 0.8446, 0.7136], ["O", 0.3984, 0.6982, 0.8929], ["Zn", 0.8142, 0.8291, 0.849], ["O", 0.3764, 0.869, 0.4083], ["Zn", 0.6044, 0.3053, 0.8135], ["O", 0.4824, 0.3104, 0.5977], ["O", 0.3769, 0.6921, 0.5235], ["Zn", 0.5599, 0.301, 0.5434], ["N", 0.4164, 0.5608, 0.6548], ["O", 0.8488, 0.9613, 0.5637], ["O", 0.1183, 0.8199, 0.5561], ["O", 0.4147, 0.9529, 0.5368], ["N", 0.667, 0.4758, 0.8831], ["O", 0.6242, 0.6261, 0.4035], ["Zn", 0.8465, 0.0648, 0.7103], ["Zn", 0.3663, 0.9591, 0.7382], ["Zn", 0.727, 0.8649, 0.5341], ["O", 0.0244, 0.0452, 0.7315], ["Zn", 0.3015, 0.415, 0.451], ["O", 0.773, 0.9705, 0.96], ["Zn", 0.7978, 0.1219, 0.5332], ["O", 0.9717, 0.5106, 0.5319], ["O", 0.2805, 0.1267, 0.748], ["Zn", 0.3639, 0.584, 0.707], ["Zn", 0.5077, 0.5645, 0.8869], ["Zn", 0.9453, 0.5678, 0.629], ["Zn", 0.1162, 0.1424, 0.7729], ["Zn", 0.7628, 0.5821, 0.9129], ["O", 0.1131, 0.6448, 0.6423], ["O", 0.4779, 0.2915, 0.9527], ["Zn", 0.2993, 0.6868, 0.4752], ["O", 0.9113, 0.7115, 0.597], ["Zn", 0.3015, 0.8192, 0.5561], ["Zn", 0.583, 0.4637, 0.4728], ["O", 0.1212, 0.6342, 0.988], ["O", 0.4191, 0.0025, 0.6837], ["N", 0.4938, 0.9106, 0.7792], ["Zn", 0.7638, 0.787, 0.9548], ["O", 0.1419, 0.9316, 0.6427], ["O", 0.2365, 0.4733, 0.581], ["Zn", 0.0563, 0.6237, 0.698], ["O", 0.475, 0.6216, 0.7476], ["O", 0.9775, 0.1069, 0.5083], ["O", 0.1835, 0.2152, 0.6674], ["O", 0.1037, 0.1262, 0.4111], ["Zn", 0.5206, 0.9045, 0.5828], ["O", 0.979, 0.3864, 0.871], ["Zn", 0.5312, 0.0111, 0.4958], ["O", 0.2535, 0.4769, 0.9533], ["Zn", 0.3321, 0.5166, 0.5355], ["Zn", 0.6221, 0.0312, 0.7617], ["O", 0.7328, 0.3887, 0.7358], ["O", 0.8026, 0.0114, 0.7681], ["O", 0.9674, 0.5906, 0.4419], ["O", 0.3651, 0.4522, 0.8855], ["O", 0.6252, 0.1336, 0.9873], ["Zn", 0.3146, 0.3277, 0.9269], ["O", 0.0243, 0.1356, 0.8209], ["O", 0.5238, 0.0378, 0.437], ["O", 0.0349, 0.3209, 0.7559], ["Zn", 0.7895, 0.9799, 0.4472], ["Zn", 0.022, 0.7783, 0.4457], ["Zn", 0.8589, 0.0885, 0.9263], ["O", 0.7595, 0.7981, 0.4329], ["Zn", 0.7415, 0.7512, 0.6058], ["Zn", 0.0909, 0.2611, 0.8594], ["Zn", 0.9523, 0.9146, 0.7701], ["N", 0.3087, 0.3859, 0.7971], ["O", 0.1968, 0.7404, 0.4345], ["O", 0.5849, 0.7563, 0.9577], ["Zn", 0.8115, 0.4178, 0.6865], ["O", 0.9828, 0.1179, 0.6043], ["Zn", 0.0634, 0.1619, 0.5525], ["Zn", 0.5303, 0.1739, 0.6313], ["O", 0.6223, 0.3061, 0.4483], ["Zn", 0.5855, 0.3268, 0.9073], ["Zn", 0.07, 0.4267, 0.5708]]}, "structure_after_r2scan": {"lattice_angstrom": [[10.88, 0.0, 0.0], [0.0, 10.88, 0.0], [0.0, 0.0, 34.495]], "sites_fractional": [["Si", 0.0239, 0.0154, 0.3921], ["Si", 0.2289, 0.2225, 0.396], ["Si", 0.9631, 0.473, 0.4117], ["Si", 0.2686, 0.7804, 0.3938], ["Si", 0.4773, 0.9815, 0.3961], ["Si", 0.7362, 0.2909, 0.4177], ["Si", 0.5133, 0.5313, 0.3945], ["Si", 0.7245, 0.735, 0.3916], ["Si", 0.116, 0.3785, 0.3623], ["Si", 0.3679, 0.1198, 0.3555], ["Si", 0.1271, 0.8762, 0.3521], ["Si", 0.3679, 0.6286, 0.3547], ["Si", 0.6244, 0.3668, 0.3594], ["Si", 0.885, 0.1137, 0.3509], ["Si", 0.618, 0.8786, 0.3549], ["Si", 0.8763, 0.6175, 0.3593], ["Si", 0.0015, 0.2574, 0.3172], ["Si", 0.2518, 1.0, 0.3137], ["Si", 0.9943, 0.7441, 0.3169], ["Si", 0.2423, 0.4955, 0.3177], ["Si", 0.4979, 0.248, 0.3176], ["Si", 0.7459, 0.9986, 0.3154], ["Si", 0.4974, 0.7503, 0.3151], ["Si", 0.7493, 0.4968, 0.3179], ["Si", 0.125, 0.125, 0.276], ["Si", 0.375, 0.375, 0.276], ["Si", 0.125, 0.625, 0.276], ["Si", 0.375, 0.875, 0.276], ["Si", 0.625, 0.125, 0.276], ["Si", 0.875, 0.375, 0.276], ["Si", 0.625, 0.625, 0.276], ["Si", 0.875, 0.875, 0.276], ["Si", 0.0, 0.0, 0.2365], ["Si", 0.25, 0.25, 0.2365], ["Si", 0.0, 0.5, 0.2365], ["Si", 0.25, 0.75, 0.2365], ["Si", 0.5, 0.0, 0.2365], ["Si", 0.75, 0.25, 0.2365], ["Si", 0.5, 0.5, 0.2365], ["Si", 0.75, 0.75, 0.2365], ["Si", 0.125, 0.375, 0.1971], ["Si", 0.375, 0.125, 0.1971], ["Si", 0.125, 0.875, 0.1971], ["Si", 0.375, 0.625, 0.1971], ["Si", 0.625, 0.375, 0.1971], ["Si", 0.875, 0.125, 0.1971], ["Si", 0.625, 0.875, 0.1971], ["Si", 0.875, 0.625, 0.1971], ["Si", 0.0, 0.25, 0.1577], ["Si", 0.25, 0.0, 0.1577], ["Si", 0.0, 0.75, 0.1577], ["Si", 0.25, 0.5, 0.1577], ["Si", 0.5, 0.25, 0.1577], ["Si", 0.75, 0.0, 0.1577], ["Si", 0.5, 0.75, 0.1577], ["Si", 0.75, 0.5, 0.1577], ["Si", 0.125, 0.125, 0.1183], ["Si", 0.375, 0.375, 0.1183], ["Si", 0.125, 0.625, 0.1183], ["Si", 0.375, 0.875, 0.1183], ["Si", 0.625, 0.125, 0.1183], ["Si", 0.875, 0.375, 0.1183], ["Si", 0.625, 0.625, 0.1183], ["Si", 0.875, 0.875, 0.1183], ["Si", 0.0035, 0.9989, 0.0773], ["Si", 0.2515, 0.247, 0.0762], ["Si", 0.0082, 0.4917, 0.0805], ["Si", 0.2548, 0.7497, 0.0769], ["Si", 0.4975, 0.0039, 0.0786], ["Si", 0.7467, 0.2531, 0.0787], ["Si", 0.4993, 0.5003, 0.0772], ["Si", 0.7513, 0.7504, 0.0799], ["Si", 0.124, 0.3695, 0.0357], ["Si", 0.3766, 0.1238, 0.0345], ["Si", 0.1373, 0.8822, 0.0364], ["Si", 0.3816, 0.6247, 0.0349], ["Si", 0.6275, 0.381, 0.0367], ["Si", 0.8708, 0.1254, 0.0403], ["Si", 0.6263, 0.8773, 0.0415], ["Si", 0.8861, 0.6245, 0.0456], ["Si", 0.9672, 0.2647, 0.9985], ["Si", 0.2893, 0.9702, 0.9919], ["Si", 0.0216, 0.7316, 0.0054], ["Si", 0.2235, 0.5237, 0.9981], ["Si", 0.5223, 0.2366, 0.9968], ["Si", 0.7231, 0.0242, 0.0018], ["Si", 0.501, 0.7717, 0.998], ["Si", 0.7867, 0.4911, 0.004], ["Zn", 0.0858, 0.7951, 0.6127], ["Zn", 0.8071, 0.437, 0.5249], ["O", 0.5171, 0.2355, 0.8603], ["O", 0.4825, 0.182, 0.5096], ["Zn", 0.2591, 0.5864, 0.9065], ["O", 0.4822, 0.2632, 0.6793], ["O", 0.0969, 0.6613, 0.8854], ["Zn", 0.8785, 0.6656, 0.7708], ["Zn", 0.519, 0.419, 0.6462], ["Zn", 0.0602, 0.9851, 0.8525], ["Zn", 0.3329, 0.1659, 0.6911], ["O", 0.7316, 0.9896, 0.8491], ["O", 0.8736, 0.3781, 0.9878], ["O", 0.9498, 0.4077, 0.6113], ["Zn", 0.8921, 0.9837, 0.6205], ["O", 0.5016, 0.4666, 0.5268], ["Zn", 0.3535, 0.8654, 0.8133], ["Zn", 0.6982, 0.5643, 0.8339], ["O", 0.7847, 0.2737, 0.818], ["O", 0.9466, 0.7831, 0.9682], ["Zn", 0.007, 0.9418, 0.5302], ["O", 0.9989, 0.9835, 0.9049], ["O", 0.2299, 0.5207, 0.4889], ["Zn", 0.313, 0.8778, 0.659], ["Zn", 0.8139, 0.6734, 0.4705], ["O", 0.823, 0.4135, 0.4177], ["Zn", 0.9959, 0.7991, 0.9149], ["Zn", 0.1745, 0.4187, 0.7663], ["O", 0.8888, 0.9104, 0.6728], ["Zn", 0.8094, 0.3313, 0.8727], ["Zn", 0.0567, 0.2208, 0.7104], ["Zn", 0.577, 0.895, 0.8368], ["Zn", 0.9912, 0.2599, 0.639], ["N", 0.6393, 0.7678, 0.5627], ["Zn", 0.8696, 0.3684, 0.7786], ["Zn", 0.2664, 0.5682, 0.6278], ["Zn", 0.3572, 0.1085, 0.5412], ["O", 0.598, 0.0291, 0.6156], ["N", 0.747, 0.2891, 0.5479], ["O", 0.0311, 0.3719, 0.4455], ["Zn", 0.9852, 0.6975, 0.5454], ["O", 0.723, 0.0017, 0.4976], ["Zn", 0.1505, 0.7581, 0.842], ["O", 0.8888, 0.5813, 0.683], ["Zn", 0.4731, 0.2093, 0.4519], ["Zn", 0.5851, 0.7571, 0.7686], ["O", 0.7404, 0.1998, 0.9054], ["O", 0.6698, 0.7406, 0.8237], ["O", 0.7286, 0.6897, 0.741], ["Zn", 0.9851, 0.5511, 0.8577], ["Zn", 0.5948, 0.9633, 0.6684], ["O", 0.0082, 0.7525, 0.7423], ["O", 0.7134, 0.562, 0.4973], ["Zn", 0.3853, 0.2417, 0.7733], ["O", 0.8316, 0.7335, 0.8985], ["Zn", 0.1678, 0.0875, 0.6215], ["O", 0.6677, 0.0716, 0.7063], ["O", 0.989, 0.1915, 0.9575], ["O", 0.4864, 0.9629, 0.8839], ["O", 0.5535, 0.1984, 0.7694], ["Zn", 0.345, 0.309, 0.8507], ["Zn", 0.9898, 0.2014, 0.458], ["Zn", 0.324, 0.0447, 0.8872], ["O", 0.3869, 0.812, 0.6111], ["Zn", 0.0561, 0.491, 0.4865], ["Zn", 0.7968, 0.748, 0.6905], ["Zn", 0.6192, 0.2459, 0.7172], ["O", 0.8204, 0.1702, 0.4305], ["N", 0.3156, 0.2569, 0.4344], ["O", 0.4496, 0.5131, 0.4378], ["O", 0.1941, 0.5548, 0.729], ["O", 0.2336, 0.9274, 0.8492], ["Zn", 0.5681, 0.6345, 0.5358], ["Zn", 0.0741, 0.9112, 0.6969], ["O", 0.931, 0.7917, 0.4995], ["O", 0.8791, 0.5426, 0.8098], ["Zn", 0.4043, 0.5299, 0.7945], ["N", 0.2366, 0.2054, 0.8903], ["Zn", 0.1182, 0.1161, 0.9288], ["Zn", 0.617, 0.0925, 0.8811], ["Zn", 0.8325, 0.1026, 0.8163], ["Zn", 0.1926, 0.7247, 0.755], ["Zn", 0.304, 0.3096, 0.5892], ["O", 0.7634, 0.5827, 0.9681], ["O", 0.2475, 0.0252, 0.95], ["Zn", 0.7719, 0.3449, 0.5993], ["O", 0.6956, 0.3971, 0.6443], ["Zn", 0.5044, 0.7035, 0.6407], ["O", 0.9689, 0.9416, 0.4297], ["N", 0.3917, 0.8627, 0.9784], ["O", 0.5805, 0.4754, 0.8019], ["O", 0.2709, 0.704, 0.8039], ["N", 0.2327, 0.1569, 0.5744], ["O", 0.981, 0.8401, 0.8235], ["Zn", 0.6336, 0.5232, 0.7486], ["O", 0.654, 0.7869, 0.6552], ["O", 0.8957, 0.2377, 0.6858], ["Zn", 0.4495, 0.8316, 0.9244], ["O", 0.2435, 0.8388, 0.7148], ["O", 0.3991, 0.6936, 0.8933], ["Zn", 0.8141, 0.8249, 0.8502], ["O", 0.378, 0.8731, 0.4087], ["Zn", 0.6053, 0.3007, 0.8145], ["O", 0.4789, 0.3117, 0.5975], ["O", 0.3829, 0.6908, 0.5233], ["Zn", 0.5657, 0.3012, 0.5447], ["N", 0.4169, 0.5602, 0.6554], ["O", 0.8587, 0.9662, 0.5647], ["O", 0.1257, 0.823, 0.5562], ["O", 0.4288, 0.9475, 0.5352], ["N", 0.6669, 0.4706, 0.8836], ["O", 0.6229, 0.6299, 0.4048], ["Zn", 0.846, 0.0617, 0.71], ["Zn", 0.3665, 0.9545, 0.739], ["Zn", 0.7514, 0.8624, 0.5319], ["O", 0.0268, 0.039, 0.7343], ["Zn", 0.2957, 0.4106, 0.4535], ["O", 0.7717, 0.9663, 0.9608], ["Zn", 0.8112, 0.1265, 0.5348], ["O", 0.9656, 0.5254, 0.533], ["O", 0.2781, 0.1217, 0.7492], ["Zn", 0.362, 0.5814, 0.7074], ["Zn", 0.5067, 0.5581, 0.8876], ["Zn", 0.9509, 0.5723, 0.6293], ["Zn", 0.1177, 0.1371, 0.7761], ["Zn", 0.7605, 0.5769, 0.9144], ["O", 0.1178, 0.6451, 0.6445], ["O", 0.4789, 0.2877, 0.9535], ["Zn", 0.3042, 0.6815, 0.4752], ["O", 0.9183, 0.7197, 0.5989], ["Zn", 0.3101, 0.8204, 0.5557], ["Zn", 0.5805, 0.4641, 0.4746], ["O", 0.122, 0.6316, 0.9887], ["O", 0.4172, 0.9985, 0.6847], ["N", 0.4928, 0.9076, 0.7806], ["Zn", 0.7643, 0.7816, 0.9572], ["O", 0.1452, 0.9271, 0.6444], ["O", 0.2326, 0.4731, 0.5811], ["Zn", 0.0566, 0.6197, 0.699], ["O", 0.4746, 0.6159, 0.7484], ["O", 0.9874, 0.1091, 0.5074], ["O", 0.1737, 0.2085, 0.668], ["O", 0.1105, 0.1269, 0.4113], ["Zn", 0.5317, 0.9036, 0.5818], ["O", 0.9776, 0.3847, 0.8722], ["Zn", 0.5456, 0.0122, 0.4958], ["O", 0.2565, 0.4757, 0.9545], ["Zn", 0.3331, 0.5184, 0.5371], ["Zn", 0.6217, 0.0277, 0.7622], ["O", 0.7335, 0.384, 0.7357], ["O", 0.8028, 0.0083, 0.7686], ["O", 0.9717, 0.5967, 0.4435], ["O", 0.3645, 0.4477, 0.8859], ["O", 0.6251, 0.13, 0.9878], ["Zn", 0.3154, 0.3267, 0.9282], ["O", 0.0249, 0.1329, 0.8235], ["O", 0.533, 0.0382, 0.4365], ["O", 0.0345, 0.3152, 0.7585], ["Zn", 0.7956, 0.9841, 0.4469], ["Zn", 0.0235, 0.7779, 0.4473], ["Zn", 0.8593, 0.0844, 0.928], ["O", 0.7637, 0.7999, 0.4332], ["Zn", 0.7472, 0.7586, 0.606], ["Zn", 0.0911, 0.2592, 0.8625], ["Zn", 0.951, 0.9093, 0.7711], ["N", 0.3094, 0.3785, 0.7985], ["O", 0.201, 0.7422, 0.4354], ["O", 0.5865, 0.7468, 0.9588], ["Zn", 0.8153, 0.4089, 0.6859], ["O", 0.9912, 0.1234, 0.6054], ["Zn", 0.0702, 0.1909, 0.5519], ["Zn", 0.5288, 0.1767, 0.6303], ["O", 0.6281, 0.3087, 0.4502], ["Zn", 0.5871, 0.3216, 0.9085], ["Zn", 0.0623, 0.4098, 0.566]]}, "definitions": "The barrier for holes is the channel's valence edge less the insulator's, and that for electrons is the insulator's conduction edge less the channel's. By our own rule, the glass's valence edge passes over one filled level for every 20 anions, which in oxides usually puts it 0.2 to 0.7 eV under the highest, and with nitrogen can put it further. Its conduction edge passes over up to as many empty levels that are spread over fewer than ten atoms.", "notes_on_the_results": {"why_null": "Most of this design's stacks have no gap, so charge can cross their interfaces and pin the line-up. The mean barriers are left null, as are those of each stack with no gap."}, "run_times": ["r²SCAN and HSE06 on the channel's crystal in our DFT code (8 atoms): 26 s on 16 vCPUs (Intel Xeon).", "melt, quench and vibrations of the glass with PET-MAD, 6 runs (144 atoms): 1,784 to 2,940 s each on 4 vCPUs (AMD EPYC, Intel Xeon).", "r²SCAN relaxation of the glass in our DFT code, 6 runs (144 atoms): 286 to 1,308 s each on 16 vCPUs (AMD EPYC, Intel Xeon).", "levels of the glass in our DFT code, once with HSE06 and twice with dielectric-dependent PBE0, 6 runs (144 atoms): 701 to 1,025 s each on 16 vCPUs (AMD EPYC, Intel Xeon).", "melt and quench of the insulator on the channel with PET-MAD, 10 runs (263 atoms): 603 to 1,566 s each on 16 vCPUs (AMD EPYC, Intel Xeon).", "r²SCAN relaxation of the stack in our DFT code, 10 runs (263 atoms): 178 to 522 s each on 16 vCPUs (AMD EPYC, Intel Xeon)."]}